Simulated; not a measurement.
{"formula": "Cs2KCeCl6", "space_group": "Fm-3m", "property": "refractive index and optical absorption", "method": {"name": "r²SCAN+U by independent particles, moved to HSE06's gap, without excitons, local fields, phonons or spin–orbit coupling", "program": "dft", "known_error": "We have no test on magnets, and in our tests on 54 other crystals with direct gaps over 1.2 eV, it missed the refractive index measured below the gap by 3% on average."}, "notes": ["Spin–orbit coupling, which is left out, splits a partly filled f shell, and may change the gap and this spectrum markedly.", "The onsets share the error of HSE06's gap. We have no test on such magnets, and in our tests on 44 magnetic insulators of 3d metals HSE06 missed the measured gap by 0.7 eV on average.", "The remaining notes are on the crystal's structure and ground state.", "In our tests on UO₂, CeO₂ and CeF₃, the gap in r²SCAN+U was about 1 to 3 eV too narrow (against the measured gaps in Chen and Kaltsoyannis, J. Phys. Chem. C 126, 11426, 2022; Lukens et al., Chemical Science, 2023; and Itoh et al., Journal of Luminescence, 2009).", "r²SCAN+U can choose the wrong magnetic order, or give one to a crystal that really has none."], "caution": "Some of these results are doubtful; see the notes after them.", "structure": {"cell": {"a": 11.426}, "sites": [["Cs", "8c", 0.25, 0.25, 0.25], ["K", "4a", 0, 0, 0], ["Ce", "4b", 0.5, 0.5, 0.5], ["Cl", "24e", 0.26, 0, 0]], "relaxed_in": "r²SCAN+U (U = 1 eV on Ce)", "starting_structure": "a calculated one from the Materials Project"}, "values": {"refractive_index_at_long_wavelengths": 1.54, "electronic_permittivity": 2.36, "refractive_index_at_589_nm": 1.55, "abbe_number": 61, "onset_of_direct_absorption_at_1_per_μm_eV": 6.04, "onset_above_band_gap_eV": 1.3, "onset_of_direct_absorption_at_10_per_μm_eV": 8.03, "direct_absorption_at_589_nm_per_μm": 0, "efficiency_of_an_ideal_solar_cell_0.5_μm_thick_by_direct_absorption_percent": 0.0}, "ground_state": {"method": "r²SCAN+U", "program": "dft", "energy_above_hull_meV_per_atom": 21, "magnetic_order": "ferromagnetic", "kind_of_order_is_decided_in_this_method": false}, "notes_on_the_results": {"notes": ["Every transition is moved up by 2.57 eV, which makes the least direct gap 4.74 eV, as in HSE06. That is also its band gap.", "The transition across r²SCAN+U's least direct gap, at L, is forbidden or nearly so: its Kane energy 2|p|²/m is under 0.01 eV. No transition at that point up to 3.0 eV higher has a mean Kane energy of 1 eV.", "Direct absorption that is under 1 per μm, but can still matter in a thick piece, begins at the least direct gap of 4.74 eV.", "Up to 12 eV, the mean ε₂, smoothed by 0.1 eV, has 5 peaks, of which the lowest in energy and the most prominent are 0.15 at 6.2 eV, 0.60 at 8.2 eV, 3.5 at 9.2 eV and 3.1 at 10.7 eV.", "The shift exceeds the gap that it corrects, so the strength of the absorption near the edge is uncertain. Where that absorption is strong, the index is uncertain too, even at long wavelengths. In a magnet one shift for all transitions is crude, and those within an ion's own shell, which colour many such crystals, are missing. r²SCAN+U misplaces the f levels of Ce, so the transitions from or to them are unreliable.", "The remaining notes are on the crystal's structure and ground state.", "The magnetic order is undecided, since the lowest states are too close to rank with confidence. The spins lie 8.1 Å or more apart and hardly couple, so they would be paramagnetic at all but the lowest temperatures."]}, "run_times": {"this_property": ["HSE06 single point with band energies (10 atoms, 3×3×3 k-mesh, bands at 3 k-points, spin-polarised): 98 s on 16 vCPUs (Intel Xeon).", "r²SCAN+U single point with independent-particle optics, 2 runs (10 atoms, 128 k-points, spin-polarised): 70 s (1 k-point for the optics, 34 empty bands) and 15 min (76 empty bands, k·p interpolation between the k-points) on 4 vCPUs (Intel Xeon).", "Together these used 90 vCPU-minutes."]}}